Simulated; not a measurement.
{"formula": "W2SeS3", "space_group": "P-6m2", "property": "surface energy and band edges", "of": {"face": "(0 0 0 1)", "terminations": ["Se, with W at 1.70 Å beneath it as cut", "S, with W at 1.55 Å, S at 3.10 Å, S at 6.22 Å, W at 7.77 Å, S at 9.33 Å and S at 12.44 Å beneath it as cut"]}, "method": {"name": "r²SCAN+rVV10 on a slab, with HSE06 for the band edges that are marked so", "program": "dft", "known_error": "In our tests on ten faces, ionisation energies were on average 0.4 eV off in HSE06 and 0.8 in r²SCAN, and up to 1.1 and 1.7 too low (MgO), and seven faces' affinities 0.3 and 0.4 eV off on average, and up to 0.9 and 1.2; the surface energy is untested."}, "notes": ["Layers, chains or molecules can stay where they began, with forces under the limit, so the outer atoms' moves are unsure.", "The cut breaks no bond between nearest neighbours.", "The slab's two sides differ, so its energy and stress are their means, and any pair of numbers is in the order of the terminations.", "The slab is bare and stoichiometric. A learned potential (PET-OMat) chose its cut, and r²SCAN+rVV10 relaxed it from the crystal's own positions, with its middle held. A reconstruction may have been missed.", "The remaining notes are on the crystal's structure and ground state.", "With spin–orbit coupling a gap in r²SCAN+rVV10 is usually too narrow, so it needn't be nearer the real one than the gap without."], "caution": "The crystal's structure or ground state is in some doubt; see the notes after the results.", "values": {"mean_surface_energy_J_per_m2": 0.2, "cleavage_energy_meV_per_A2": 25.2, "ionisation_energy_eV": [5.18, 5.25], "electron_affinity_eV": [4.11, 4.18], "ionisation_energy_hse06_eV": [5.37, 5.42], "electron_affinity_hse06_eV": [3.94, 3.99], "mean_tensile_surface_stress_averaged_over_directions_N_per_m": 0.0, "outer_atoms_move_out_from_slab_middle_A": [{"Se": 0.0}, {"S": 0.0}]}, "structure": {"cell": {"a": 3.2, "c": 25.322}, "sites": [["W", "1a", 0, 0, 0], ["W", "1b", 0, 0, 0.5], ["W", "2h", "1/3", "2/3", 0.2457], ["Se", "2h", "1/3", "2/3", 0.4328], ["S", "2g", 0, 0, 0.1844], ["S", "2g", 0, 0, 0.307], ["S", "2h", "1/3", "2/3", 0.0613]], "relaxed_in": "r²SCAN+rVV10", "starting_structure": "a calculated one from the Alexandria database", "slab": {"atoms": 24, "thickness_A": 50.6, "surface_cell": {"a": 3.2, "b": 3.2, "gamma": 120.0}}}, "ground_state": {"method": "r²SCAN+rVV10", "program": "dft", "energy_above_hull_meV_per_atom": 10, "magnetic_order": "none"}, "notes_on_the_results": {"notes": ["The values leave out spin–orbit coupling, which takes the crystal's gap from 1.07 to 0.89 eV, and can move both band edges.", "Another cut of this face gives 0.19 J/m², as the mean of its two sides.", "The remaining notes are on the crystal's structure and ground state.", "The crystal's relaxation began in space group P3m1 with 12 atoms in the primitive cell, and ended within 0.03 Å of the higher symmetry of space group P-6m2.", "At its size, the gap in r²SCAN+rVV10 is typically 20 to 40% too narrow, by our tests, and can be under half the real one."]}, "run_times": {"this_property": ["The learned potential PET-OMat, first guess at the structure, which DFT may not use (12 atoms): 8 s on 4 vCPUs (AMD EPYC).", "The learned potential PET-OMat, screening and relaxations of candidate slabs, 2 runs: 3.3 min (at most 200 atoms, 1 face) and 5.1 min (at most 128 atoms, 14 faces) on 16 vCPUs (AMD EPYC).", "r²SCAN+rVV10 single point, 9 runs: from 7 s (12 atoms, 16 k-points, cell with vacuum) to 29 s (24 atoms, 49 k-points, cell with vacuum) on 4 vCPUs (AMD EPYC), summing to 2.6 min.", "r²SCAN+rVV10 relaxation in a fixed cell, 2 runs (12 atoms, 25 k-points, cell with vacuum): 11 s (2 steps) and 13 s (3 steps) on 4 vCPUs (AMD EPYC).", "r²SCAN+rVV10 relaxation in a fixed cell, 2 runs (24 atoms, 25 k-points, cell with vacuum, 2 steps): 9 to 10 s each on 16 vCPUs (AMD EPYC).", "r²SCAN+rVV10 single point with band energies, 2 runs (24 atoms, 49 k-points, bands at 19 k-points, cell with vacuum): 18 to 20 s each on 16 vCPUs (AMD EPYC).", "r²SCAN+rVV10 single point with band energies, 2 runs (12 atoms, bands at 1 k-point): 8 s (49 k-points) and 16 s (162 k-points) on 4 vCPUs (AMD EPYC).", "HSE06 single point with band energies (12 atoms, 162 k-points, bands at 1 k-point): 55 s on 16 vCPUs (AMD EPYC).", "HSE06 single point, 2 runs (12 atoms, 16 k-points, cell with vacuum): 22 to 23 s each on 16 vCPUs (AMD EPYC).", "Together these used 3.2 vCPU-hours.", "These runs were for 2 cuts of its faces together."]}}